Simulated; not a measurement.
{"formula": "K2Ac2NpS6", "space_group": "C2/m", "property": "orbital make-up of the electronic states", "method": {"name": "r²SCAN+rVV10, with Löwdin's projections of the states", "program": "our DFT code", "known_error": "In our tests on 61 crystals, our DFT code and VASP agreed within 0.05 eV on a centre and 1 point on a share nine times in ten, but another choice of orbitals often changes a share by 10 to 60% of itself, and typically moves a centre by 0.1 eV, or by 0.3 for an early metal's d and 0.7 for a metal's p."}, "notes": ["Our DFT code projects the states on free atoms' orbitals, made orthogonal by Löwdin's method, and our own script averages over energy, so counts and shares are approximate.", "A shell's centre is the mean energy of the middle 80% of its filled states, over all its element's atoms, and its marks are the means around their 10% and 90% points. Its count includes its share of the bonds, so a formally empty shell has one too.", "Energies are from the valence-band top, and states are counted down to −12 eV, or −17 for K 3p, Ac 6d, Np 6d and S 3p. A shell may have gaps between its marks, so its centre is a mean and needn't be a level. Weight in a distant band can pull a mark far out, and the centre too.", "In reality the 5f states of Np are much changed by spin–orbit coupling and by correlation, which are left out, so their figures are only a rough guide.", "The shares of the highest filled and the lowest empty state are means over any states that are degenerate with them. Those within 0.3 eV can differ, since a flatter band nearby can outweigh that state.", "The rest of the states lies in shells that aren't named, such as most elements' outer s, or in no orbital, as between the atoms. Most metals' empty p shells aren't projected on, so their neighbours' counts and shares take in part of that weight.", "The d shells of Ac and Np are wide enough to take in part of the neighbours' states, so their weight in the filled states can be too high.", "The f shell of Ac is empty in the free atom, so its count is mixed in from other states, and its weight in the filled states depends much on the projection.", "The remaining notes are on the crystal's structure and ground state.", "A partly filled 5f shell has several states in r²SCAN, and a calculation can end in one that is up to 0.1 eV per atom above the lowest, with another gap and another ranking of the magnetic orders.", "The ground state's moments on neptunium are the spins alone, without the orbital moments that spin–orbit coupling brings. The real moments on neptunium, and their order, may be quite different, or they may vanish.", "r²SCAN puts the filled 5f levels of neptunium too high and the empty ones too low, so the real gap may be much wider than r²SCAN's.", "With spin–orbit coupling a gap in r²SCAN+rVV10 is usually too narrow, so it needn't be nearer the real one than the gap without.", "r²SCAN+rVV10 can choose the wrong magnetic order, or give one to a crystal that really has none."], "caution": "The crystal's structure or ground state is in some doubt; see the notes after the results.", "values": {"filled_shells": {"K 3p": {"electrons_per_atom": 6.0, "centre_eV": -13.12, "lower_mark_eV": -13.2, "upper_mark_eV": -13.0}, "Ac 6d": {"electrons_per_atom": 1.7, "centre_eV": null, "lower_mark_eV": null, "upper_mark_eV": -1.2}, "Ac 5f": {"electrons_per_atom": 0.5, "centre_eV": -2.5, "lower_mark_eV": -10.8, "upper_mark_eV": -0.8}, "Np 6d": {"electrons_per_atom": 2.3, "centre_eV": null, "lower_mark_eV": null, "upper_mark_eV": -1.6}, "Np 5f": {"electrons_per_atom": 3.9, "centre_eV": -0.64, "lower_mark_eV": -1.6, "upper_mark_eV": -0.1}, "S 3p": {"electrons_per_atom": 4.7, "centre_eV": -1.67, "lower_mark_eV": -2.7, "upper_mark_eV": -0.9}}, "shares_within_0.3_eV_of_the_valence_band_top_percent": {"Np 5f": 71, "S 3p": 25, "Ac 6d": 2, "Ac 5f": 1, "the rest": 2}, "shares_within_0.3_eV_of_the_conduction_band_bottom_percent": {"Np 5f": 79, "S 3p": 12, "Ac 6d": 4, "Ac 5f": 2, "the rest": 3}, "shares_of_the_highest_filled_state_percent": {"Np 5f": 60, "S 3p": 35, "Ac 6d": 2, "Ac 5f": 2, "the rest": 2}, "shares_of_the_lowest_empty_state_percent": {"Np 5f": 78, "Ac 6d": 11, "S 3p": 8, "Ac 5f": 1, "the rest": 3}, "other_spins_edge_below_the_valence_band_top_eV": 0.62, "other_spins_edge_above_the_conduction_band_bottom_eV": 0.61, "top_and_bottom_have_opposite_spins": false}, "structure": {"cell": {"a": 7.508, "b": 12.766, "c": 7.692, "beta": 108.73}, "sites": [["K", "4g", 0, 0.1699, 0], ["Ac", "4h", 0, 0.3353, 0.5], ["Np", "2c", 0, 0, 0.5], ["S", "4i", 0.2318, 0, 0.2943], ["S", "8j", 0.221, 0.1564, 0.7049]], "relaxed_in": "r²SCAN+rVV10", "starting_structure": "a calculated one from the Alexandria database"}, "ground_state": {"method": "r²SCAN+rVV10", "program": "our DFT code", "energy_above_hull_meV_per_atom": 85, "magnetic_order": "ferromagnetic", "kind_of_order_is_decided_in_this_method": false}, "notes_on_the_results": {"notes": ["Part of Ac 6d lies far down, among the s bands, which pull its lower mark down to −11.5 eV, and can pull its centre too, which comes out at −3.51 eV, so neither is given as a value.", "Part of Np 6d lies far down, among the s bands, which pull its lower mark down to −11.6 eV, and can pull its centre too, which comes out at −3.71 eV, so neither is given as a value.", "The highest energy at which K 3p holds most of the states is −13.06 eV, and the next band begins 1.10 eV above that.", "The remaining notes are on the crystal's structure and ground state.", "The magnetic order is undecided, since the lowest states are too close to rank with confidence. The spins lie 7.4 Å or more apart and hardly couple, so they would be paramagnetic at all but the lowest temperatures.", "The gap depends on the order: in r²SCAN+rVV10 and on the same k-points, another state, with opposed spins and no net moment, has a gap that is 0.12 eV wider."]}, "run_times": {"this_property": ["Our DFT code, r²SCAN+rVV10 single point with density of states (11 atoms, 4×4×4 k-mesh, 648-point k-mesh for the density of states, spin-polarised): 3.4 min on 16 vCPUs (Intel Xeon)."]}}